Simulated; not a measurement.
{"film": "amorphous InGaZnO₄ (cooled at 3 K/ps)", "defect": "one added H", "method": "Plane-wave PAW DFT in VASP 6.6.1, with the potentials In_d, Ga_d_GW, Zn, O and H, at 450 eV, in a periodic amorphous cell of about 72 metal atoms, made self-consistent at the one k-point (¼, ¼, ¼). Each run begins with a rough one in PBEsol, which in a charged cell gives a BRMIX warning, as it starts from neutral atoms. Every run is a single point at a structure that r²SCAN relaxed in our DFT code, in a cell that a learned potential had quenched. A defect's structure is a minimum from a search about one site. It needn't be the lowest there, nor its charge the stable one. The cell has one defect for about 100 O, and a uniform background cancels any charge. Its O are matched to the perfect film's by the least movement, which also names any vacant site, and a distance from the defect is from the nearest of that site and its H. r²SCAN and LAK are meta-GGAs, and HSE06 is a screened hybrid. A shift is a core electron's binding energy, as XPS sees it, less its element's mean in the perfect cell. An initial-state shift has no hole, and is that of the depth of r²SCAN's 1s level, for the metals too. A shift with the hole comes from the cost in total energy of taking an electron from one atom's O 1s, In 3d, Ga 2p or Zn 2p shell and out of the cell, while the valence electrons relax, without spin, and the atoms and the other core electrons are held. That cost less the 1s level's depth is set against its mean over eight O, or two atoms of that metal, drawn at random from the perfect cell, and the difference is added to the initial-state shift. A defect's cell is aligned with the perfect one on the levels of the half of the atoms that lie furthest from the defect. The atoms described are any hydroxyl's O, the nearest metal to any H on metal and, where electrons are trapped, the nearby metal or pair of metals whose spheres gain most s electrons in r²SCAN. Beside an H, those must also match the metals that hold the electrons in our DFT code. If that leaves no O or no metal, the most changed one is added, which is that within 4 Å whose 1s level the defect moves most, up or down. In, Ga and Zn count as bonded to O within 2.65, 2.35 and 2.5 Å, and to H within 2.45, 2.2 and 2.25, and H to O within 1.3.", "film's_making": "The film is modelled by 8 cubic, periodic and stoichiometric cells of 168 atoms, with no surface and no hydrogen of their own. A learned potential cooled each from a melt, at 3 K/ps from 1,900 to 700 K, at no pressure. r²SCAN relaxed the cells to zero pressure, though a cube keeps a shear stress of about 1 GPa, and aged them: it put a vacancy (neutral, and +2) or a proton at each O, or a hydride beside each metal atom, relaxed, undid that and relaxed again, and kept any form that was over 0.04 eV lower with no O–O or metal–metal bond. A wider search can still find lower ones. A sputtered or ALD film isn't made so, and its structure may differ.", "known_errors": "An initial-state shift can have the wrong sign beside a defect: in our first 450 or so defects, r²SCAN's hole added 0.4 to 1.0 eV at a hydroxyl, and took 0.3 to 1.0 eV from a metal with trapped electrons, 0.2 ± 0.1 from a hydride's metal and 0.1 ± 0.2 from an O beside a vacancy. Beside a charged defect that was alone, with no free carriers, the shifts would be roughly 0.2 eV higher for each positive charge and lower for each negative one, which can be 100% of them, and that isn't added. The few drawn atoms leave the zero of the shifts with a hole unsure by about 0.04 eV, or 8% of a shift of 0.5 eV. In five defects' cells, a cutoff of 600 eV or four k-points moved r²SCAN's shifts by at most 0.01 eV, or 2% of their mean size. Between gases, such shifts were within about 5% of those of PySCF with all electrons, though each metal had only two or three gases. No larger cell was tried, and no second code has repeated a film.", "lab_check": "Against hydroxyls' measured O 1s shifts in eight crystalline hydroxides and oxyhydroxides, r²SCAN's were 14% (0.16 eV) off on average, mostly too small, which passes our bar of 25%. LAK's and HSE06's were 12% off. In amorphous InGaZnO₄, ZnGa₂O₄ and ZnAl₂O₄, seven separations of O 1s from a metal's line, less the same in that metal's own oxide, were 92% (0.23 eV) off in r²SCAN, which misses that bar, though the sources themselves scatter by 0.1 to 0.3 eV. The shifts of metal–metal bonds in GaSe and InSe had the right sign and were 33% too small, but are too few for a test. No shift at a vacancy or a hydride was checked.", "series": "XPS shifts: added H atoms in amorphous InGaZnO₄ (cooled at 3 K/ps)", "cell": {"name": "cell 7, site 114", "atoms_with_no_defect": "In24 Ga24 Zn24 O96", "side_Å": 12.9, "film's_density_g/cm³": 5.88}, "charge": "+1", "hydrogen_is": "a hydroxyl", "atoms_within_4_Å_of_the_defect_or_described_below,_by_their_numbers_in_this_cell,_xyz_in_Å": "H 168: 0.00 0.00 0.00; O 120: -0.32 0.39 -0.86; O 155: 0.40 -0.53 1.58; Zn 62: 1.40 0.40 -1.87; Zn 65: -1.03 2.16 -0.11; O 82: 2.04 -1.23 -0.45; In 16: -1.48 -1.42 -1.40; Ga 30: 0.94 1.16 2.09; O 101: -2.46 -1.12 0.51; O 114: -0.48 -2.82 -0.15; O 142: 0.29 2.62 1.18; Ga 36: 1.88 -1.76 1.41; In 19: -1.12 -2.07 1.82; O 103: 2.64 1.50 1.43; O 154: 0.12 -2.02 -2.68; O 151: -2.73 1.93 0.99; O 93: 1.93 2.45 -1.58; In 4: 1.31 -3.20 -1.29; Ga 24: -3.66 0.25 0.59; O 132: -3.45 0.86 -1.21; In 0: 2.24 3.23 0.34", "about_this_form": ["The film doesn't go back once this defect is undone, so its changes include a lasting rearrangement."], "atoms": [{"line": "O 1s of atom 120", "is": "a hydroxyl's O", "neighbours_(and_how_many_O_each_metal_has)": "Zn at 2.00 Å (5 O), Zn at 2.05 Å (4 O), In at 2.21 Å (5 O); H at 1.001 Å", "from_the_defect_Å": 1.0, "in_the_perfect_film": "Zn at 1.96 Å (5 O), Zn at 2.01 Å (4 O), Zn at 2.09 Å (4 O), In at 2.13 Å (5 O)", "moved_from_there_Å": 0.82, "initial-state_shift_in_r²SCAN_eV": 0.83, "of_which_the_change_from_the_perfect_film_eV": 0.89, "shift_with_the_hole_eV": {"r²SCAN": 1.31, "LAK": 1.42, "HSE06": 1.31}}, {"line": "Zn 2p of atom 65", "is": "the most changed metal within 4 Å", "neighbours": "O at 1.90, 1.95, 2.03 and 2.05 Å; nearest metal In at 2.97 Å", "from_the_defect_Å": 2.39, "in_the_perfect_film": "O at 1.89, 2.01, 2.01 and 2.02 Å; nearest metal Zn at 2.78 Å", "moved_from_there_Å": 0.08, "initial-state_shift_in_r²SCAN_eV": -0.11, "of_which_the_change_from_the_perfect_film_eV": 0.18, "shift_with_the_hole_eV": {"r²SCAN": 0.02, "LAK": -0.01, "HSE06": 0.02}}], "other_atoms_within_4_Å": {"columns": "the atom (and its neighbours), its distance from the defect in Å, its initial-state shift in r²SCAN, and the change in that from the perfect film, in eV", "rows": ["O 155 (InGa2) 1.71 -0.08 0.33", "Zn 62 (5 O) 2.37 -0.01 0.10", "O 82 (In2GaZn) 2.43 -0.41 -0.08", "In 16 (5 O) 2.48 0.14 0.16", "Ga 30 (4 O) 2.57 -0.26 0.11", "O 101 (In2Ga) 2.75 -0.57 0.04", "O 114 (In3Zn) 2.87 -0.31 0.08", "O 142 (InGaZn) 2.89 -0.38 -0.01", "Ga 36 (5 O) 2.93 0.04 0.04", "In 19 (6 O) 2.97 -0.43 0.07", "O 103 (In2Ga) 3.36 -0.32 0.03", "O 154 (In2Ga) 3.36 -0.32 0.14", "O 151 (InGa2Zn) 3.48 0.14 0.03", "O 93 (InZn3) 3.50 -0.07 0.17", "In 4 (7 O) 3.69 -0.19 0.08", "Ga 24 (5 O) 3.72 -0.07 0.06", "O 132 (In2Ga) 3.75 -0.96 0.14", "In 0 (5 O) 3.94 -0.28 0.00"]}, "initial-state_shifts_in_r²SCAN_of_the_cell's_95_O_other_than_a_hydroxyl's": {"mean_change_from_the_perfect_film_of_the_10_within_4_Å_eV": 0.09, "greatest_eV": {"here": 1.01, "at_the_same_sites_in_the_perfect_film": 0.86}, "number_over_+0.8_eV": {"here": 2, "at_the_same_sites_in_the_perfect_film": 2}}, "rough_addition_to_the_shifts_beside_the_defect_if_it_were_alone,_with_no_background_or_free_carriers,_as_a_point_charge_in_the_film's_calculated_static_permittivity_eV": 0.2, "mean_seconds_for_one_hole_on_16_vCPUs,_with_the_last_two_starting_from_r²SCAN's_orbitals": {"the start in PBEsol": 254, "r²SCAN": 398, "LAK": 444, "HSE06": 2289}, "run_times": ["r²SCAN ground state, with core levels and field gradients, in VASP, 2 runs (168 to 169 atoms): 714 to 1,044 s each on 16 vCPUs (Intel Xeon).", "single points with a core hole in r²SCAN, then LAK, then HSE06, in VASP, 2 runs (169 atoms): 2,779 to 3,996 s each on 16 vCPUs (AMD EPYC, Intel Xeon).", "LAK ground state, with core levels and field gradients, in VASP (169 atoms): 915 s on 16 vCPUs (AMD EPYC).", "HSE06 ground state, with core levels and field gradients, in VASP (169 atoms): 3,174 s on 16 vCPUs (AMD EPYC)."]}